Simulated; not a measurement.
{"formula": "Ti2NiRuSb2", "space_group": "I-42d", "property": "quasiparticle band gap", "method": {"name": "G₀W₀ from r²SCAN with the DFT code's correction for the incomplete basis, without phonons or spin–orbit coupling, but for the values that name the coupling", "program": "The DFT code, with the basis correction from", "known_error": "In our tests on 9 compounds of Fe, Co or Ni, G₀W₀ from r²SCAN with the basis correction and the self-energy's diagonal alone missed 9 measured band gaps by 0.3 eV on average (by 35% in the median) and by 0.4 at worst, and was too wide in 8 and too narrow in 1. Spin–orbit coupling was included in 7 of those tests."}, "notes": ["If the gap lies between d levels of Ni, it is among the least sure in GW, and can change by over 0.5 eV with the functional that GW starts from.", "For the gap with spin–orbit coupling, each band edge is moved as the coupling moves it in r²SCAN.", "Coordinates of k are in the reciprocal axes of the conventional cell."], "values": {"band_gap_eV": 0.61, "gap_type": "indirect", "valence_top_at": "Γ", "conduction_bottom_at": "near k = (0, 0, 0.74)", "least_direct_gap_eV": 0.83, "least_direct_gap_at": "Γ", "numerical_error_eV": 0.25, "quasiparticle_weight_at_valence_top": 0.72, "quasiparticle_weight_at_conduction_bottom": 0.7, "gap_between_the_same_states_in_r²SCAN_eV": 0.48, "gap_between_the_same_states_with_bare_exchange_eV": 3.9, "band_gap_with_spin_orbit_eV": 0.6, "least_direct_gap_with_spin_orbit_eV": 0.82}, "structure": {"cell": {"a": 6.019, "c": 12.003}, "sites": [["Ti", "8d", 0.2546, 0.25, 0.125], ["Ni", "4a", 0, 0, 0], ["Ru", "4b", 0, 0, 0.5], ["Sb", "8d", 0.7622, 0.25, 0.125]], "relaxed_in": "r²SCAN", "starting_structure": "a calculated one from the Open Quantum Materials Database"}, "ground_state": {"method": "r²SCAN", "program": "dft", "energy_above_hull_meV_per_atom": 0, "band_gap_eV": 0.48, "band_gap_with_spin_orbit_eV": 0.47, "magnetic_order": "none"}, "notes_on_the_results": {"notes": ["On 64 k-points, with the screening and the empty bands cut off at 100 eV, G₀W₀'s gap is an unconverged 0.76 eV between the final edge states. Extrapolating the mesh, from 32 and 64 points, changes that by 0.00 eV. The DFT code's own correction for the incomplete basis, taken from two further runs on that finer mesh, one without it and one with it and with the program's own choice of bands and screening cutoff, changes it by −0.15 eV. An edge lies between the mesh's points, where the correction is interpolated. The numerical error is about ±0.25 eV, mostly from the basis. The basis's share of that error isn't measured for this crystal, but is taken as 40% of the correction, and at least 0.25 eV.", "The compact d levels of Ni, Ru and Ti converge very slowly with the basis in GW, so where they form a band edge, the gap rests on the DFT code's correction for that basis, and may be off by a few tenths of an eV. Its accuracy isn't established for Ru and Ti, where the error may be larger.", "Spin–orbit coupling changes r²SCAN's gap by under 0.02 eV.", "As is usual, this G₀W₀ takes only the self-energy's diagonal, and linearises the quasiparticle equation. The weights Z are from the runs without the basis correction.", "The DFT code gives the quasiparticle levels and their correction for the basis, and our own scripts extrapolate them in k-points and interpolate them onto a denser mesh of k-points."]}, "run_times": {"this_property": ["G₀W₀@r²SCAN quasiparticle energies with their ground state (12 atoms, 32 k-points, 582 bands, 100 eV screening cutoff): 68 s on 4 vCPUs (Intel Xeon).", "G₀W₀@r²SCAN quasiparticle energies with their ground state (12 atoms, 4×4×4 k-mesh, 582 bands, 100 eV screening cutoff): 66 s on 16 vCPUs (Intel Xeon).", "r²SCAN single point with band energies, 2 runs (12 atoms, 5×5×5 k-mesh): 11 s (bands at 10 k-points) and 11 s (bands at 2 k-points) on 4 vCPUs (AMD EPYC).", "G₀W₀@r²SCAN quasiparticle energies without the basis correction, with their ground state (12 atoms, 4×4×4 k-mesh, 582 bands, 100 eV screening cutoff): 82 s on 16 vCPUs (Intel Xeon).", "G₀W₀@r²SCAN quasiparticle energies with the basis correction, with their ground state (12 atoms, 4×4×4 k-mesh, 406 bands, 100 eV screening cutoff): 46 s on 16 vCPUs (Intel Xeon).", "r²SCAN+SOC single point with band energies (12 atoms, 75 k-points, with a search for the band edges over many further k-points): 40 s on 16 vCPUs (Intel Xeon).", "Together these used 68 vCPU-minutes."]}}